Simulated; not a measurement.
{"formula": "La2Te5", "space_group": "Cmcm", "property": "Seebeck coefficient against doping and temperature", "of": {"carriers": "electrons"}, "method": {"name": "Boltzmann equation at a constant relaxation time, on r²SCAN's bands with spin–orbit coupling and without rVV10", "program": "The DFT code and BoltzTraP2 26.3.1", "known_error": "In our tests on six undoped semimetals at 300 K, it had the wrong sign in four, and missed the measured coefficients by 9 to 177 μV/K. In later tests with the DFT code on ScAs and WSi₂, whose bands overlap by over 1 eV, it had the right signs, and missed their small coefficients by up to 7 μV/K. Our only test on a doped crystal whose bands overlap by over 0.1 eV in r²SCAN was Cu₃SbSe₄, which is really a semiconductor, and there it missed measured coefficients by up to 340 μV/K."}, "notes": ["Each mass is that of one parabolic band with as many electrons and the same conductivity or Seebeck coefficient. Those are of the electrons alone, and count the undoped crystal's own among them. The Seebeck mass is null where no such band was found.", "While one sign of carrier conducts, the coefficient depends on how the relaxation time changes with energy, and not on its length. The second set of values has scattering in proportion to the density of states, which in doped crystals missed measurements by more, nearly always falling short, and sometimes had the wrong sign. Among undoped semimetals it had the measured sign in CoSi, NbP, NbAs, TaAs and ScAs, but on r²SCAN's bands not in Fe₂VAl.", "Doping only moves the Fermi level in the static crystal's bands, which is crude at 10²¹ per cm³. Phonon drag and polarons are left out, and whether the crystal can be so doped or so heated isn't calculated."], "caution": "Some of these results are doubtful; see the notes after them.", "values": {"seebeck_coefficient_microvolt_per_K": null}, "structure": {"cell": {"a": 4.455, "b": 45.091, "c": 4.476}, "sites": [["La", "4c", 0, 0.0979, 0.25], ["La", "4c", 0, 0.3081, 0.25], ["Te", "4c", 0, 0.1734, 0.25], ["Te", "4c", 0, 0.3809, 0.25], ["Te", "4c", 0, 0.5413, 0.25], ["Te", "4c", 0, 0.7501, 0.25], ["Te", "4c", 0, 0.9588, 0.25]], "relaxed_in": "r²SCAN+rVV10", "starting_structure": "a calculated one from the Materials Project"}, "ground_state": {"method": "r²SCAN+rVV10", "program": "dft", "energy_above_hull_meV_per_atom": 0, "magnetic_order": "none"}, "notes_on_the_results": {"notes": ["The interpolation misses further points by about 19 meV, which is more than our check allows. So the figures are only a guide, and aren't counted as this crystal's values.", "The undoped crystal's own electrons and holes change the coefficient by 10 μV/K or more up to 10²¹ per cm³ at 300 K, up to 10²¹ at 600 K and up to 10²¹ at 900 K, and the second set's often at heavier doping and lower temperature too. Those values, of which some even have their sign reversed, hang on the overlap, and on giving electrons and holes the same relaxation time. r²SCAN can close a real gap.", "The bands have an overlap of 2.96 eV, against an overlap of 2.96 eV without spin–orbit coupling. A narrow gap or an overlap can change much with the method, and these results with it. r²SCAN puts empty f bands too low and filled ones too high, so these results would be unreliable if the narrow f bands of La lay near a band edge, which this calculation doesn't tell.", "Within 0.3 eV of their bottom, the conduction bands have minima at the zone-boundary point k = (0.5, 0.5, 0) (one valley), at the zone-boundary point k = (0, 1, 0.5) (one valley, shared by 2 bands, 0.07 eV higher), at a point near k = (0.48, 1, 0) (2 valleys, 0.08 eV higher), at the zone-boundary point k = (0.5, 0.5, 0) (one valley, 0.22 eV higher) and further off at other points. Here k is in the reciprocal axes of the conventional cell. Valleys with a barrier of under 15 meV between them count as one.", "BoltzTraP2 interpolated the bands from 721 k-points that symmetry leaves distinct, and misses further points in and around the overlap by about 19 meV.", "If the real crystal has a gap, even HSE06 may leave it too narrow or closed, since the structure was relaxed without one, which can move the bonds that set it.", "The undoped values hang on the overlap, and the coefficient above all on the assumption that electrons and holes have the same relaxation time. At 600 and 900 K the two sets disagree even in its sign, so the bands alone don't settle it.", "The values without an axis are for grains of all orientations side by side. It can conduct under 5% as well along b as it does at best, so the coefficient there is of little use, and a few carriers of the other sign can set it.", "The highest power factor is sought among the dopings of 10¹⁷ to 10²¹ per cm³ that give the coefficient the carriers' own sign, and leave the Fermi level within 0.5 eV of the overlap. At 300, 600 and 900 K it is still rising at one of those limits. At 300, 600 and 900 K its coefficient is under 100 μV/K in size, so the carriers' own conduction of heat would leave a poor thermoelectric."]}, "run_times": {"this_property": ["r²SCAN single point (14 atoms, 25 k-points): 7 s on 4 vCPUs (AMD EPYC).", "r²SCAN single point (14 atoms, 432 k-points): 18 s on 16 vCPUs (AMD EPYC).", "r²SCAN single point with band energies (14 atoms, 140 k-points, bands at 162 k-points): 24 s on 16 vCPUs (AMD EPYC).", "r²SCAN+SOC single point with band energies, 7 runs (14 atoms, 135 k-points): from 68 s (bands at 36 k-points) to 2.2 min (bands at 133 k-points) on 16 vCPUs (AMD EPYC), summing to 13 min.", "BoltzTraP2, band interpolation and Boltzmann transport (14 atoms, 31 bands, 721 irreducible k-points): 41 s on 4 vCPUs (AMD EPYC).", "BoltzTraP2, band interpolation and search for valleys (14 atoms, 31 bands, 721 irreducible k-points): 22 s on 4 vCPUs (AMD EPYC).", "Together these used 3.8 vCPU-hours."]}}